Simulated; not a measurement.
{"formula": "Ca5MgIn4", "space_group": "P4/mmm", "property": "surface energy and work function", "of": {"face": "(1 1 0)", "termination": "Ca5MgIn4, with Ca5MgIn4 at 2.73 Å beneath it as cut"}, "method": {"name": "r²SCAN on a slab", "program": "dft", "known_error": "In our r²SCAN tests, work functions were 0.2 eV too low on average and up to 0.7 (37 faces of 16 crystals), and five elements' mean surface energies within 21% of measurement; compounds' are untested."}, "notes": ["The surface stress is rough: in our test on one face of a metal, it went from 0.8 to 1.9 N/m with the mesh and the thickness.", "The cut breaks 15.1 Ca–In (3.29 to 3.36 Å), 9.5 Ca–Ca (3.85 Å) and 3.8 Ca–Mg (3.42 Å) bonds per nm², for the two new faces together.", "The slab is bare and stoichiometric. A learned potential (PET-OMat) chose its cut and starting positions, from which r²SCAN relaxed it. A reconstruction may have been missed, and no other thickness was tried."], "values": {"surface_energy_J_per_m2": 0.68, "work_function_eV": 3.13, "tensile_surface_stress_averaged_over_directions_N_per_m": 0.8, "outer_atoms_move_out_from_slab_middle_A": {"Mg": -0.31, "In": -0.12, "Ca": {"least": 0.17, "greatest": 0.28}}}, "structure": {"cell": {"a": 3.855, "c": 19.383}, "sites": [["Ca", "1a", 0, 0, 0], ["Ca", "2g", 0, 0, 0.1967], ["Ca", "2g", 0, 0, 0.3935], ["Mg", "1d", 0.5, 0.5, 0.5], ["In", "2h", 0.5, 0.5, 0.0971], ["In", "2h", 0.5, 0.5, 0.298]], "relaxed_in": "r²SCAN", "starting_structure": "a calculated one from the Alexandria database", "slab": {"atoms": 40, "thickness_A": 10.9, "surface_cell": {"a": 5.45, "b": 19.38, "gamma": 90.0}}}, "ground_state": {"method": "r²SCAN", "program": "dft", "energy_above_hull_meV_per_atom": 17, "magnetic_order": "none"}, "run_times": {"this_property": ["The learned potential PET-OMat, first guess at the structure, which DFT may not use (10 atoms): 10 s on 4 vCPUs (AMD EPYC).", "The learned potential PET-OMat, screening and relaxations of candidate slabs, 3 runs (at most 112 atoms): from 25 s (1 face) to 4.6 min (15 faces) on 16 vCPUs (AMD EPYC), summing to 6.1 min.", "r²SCAN relaxation in a fixed cell, 4 runs (cell with vacuum): from 22 s (10 atoms, 100 k-points, 3 steps) to 51 s (30 atoms, 20 k-points, 4 steps) on 16 vCPUs, summing to 2.2 min.", "r²SCAN single point, 6 runs: from 11 s (10 atoms, 765 k-points) to 70 s (30 atoms, 45 k-points, cell with vacuum) on 16 vCPUs, summing to 3.0 min.", "r²SCAN single point (10 atoms, 225 k-points, cell with vacuum): 56 s on 4 vCPUs (Intel Xeon).", "Together these used 3.1 vCPU-hours.", "These runs were for 4 cuts of its faces together."]}}